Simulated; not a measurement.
{"formula": "CePt", "space_group": "Cmcm", "property": "relaxed structure and ground state", "method": {"name": "r²SCAN+D4", "program": "dft", "in_general": "The crystal is relaxed with density functional theory in a plane-wave PAW code, using r²SCAN+D4, with spin. That is r²SCAN, a meta-GGA functional, with the D4 correction for dispersion forces. DFT starts from a learned potential's guess (PET-MAD or PET-OMat) where that lies near the starting structure, and from the starting structure too where the guess goes far. A few collinear magnetic orders are tried wherever a moment survives, and the relaxation keeps the starting symmetry unless such an order lowers it. All this is at 0 K, for perfectly ordered crystals, without zero-point energy, spin–orbit coupling or a Hubbard U. D4 adds an attraction between pairs of atoms, whose strength goes by their elements, their numbers of neighbours and their estimated charges, and a term for triples. For many elements the pairs' strength can change abruptly with the number of neighbours, which put steps of up to 40 meV per atom in the energies of their measured crystals as we scaled the cells. Such steps turned up with Be, Na, Mg, K, Ca, Cr, Mn, Fe, Co, Ni, Rb, Sr, Tc, Ru, Pd, In, Sn, Cs, Ba, Eu, Re, Os, Tl and Pb, though seldom with some of them. Smaller ones, of up to about 7 meV per atom, also turned up with some of the other elements, most often Mo and W."}, "notes": ["r²SCAN leaves the 4f electron of trivalent Ce at the Fermi level, which can make an insulator a metal. A partly filled 4f shell has several states in r²SCAN, and a calculation can end in one that is up to 0.1 eV per atom above the lowest."], "caution": "Some of these results are doubtful; see the notes after them.", "values": {"volume_Å3_per_atom": 23.84, "density_g_per_cm3": 11.67, "formation_energy_eV_per_atom": -1.178, "band_gap_eV": 0.0, "magnetic_order": "ferromagnetic", "net_spin_moment_μB_per_formula_unit": 1.06, "largest_atomic_spin_moment_μB": 0.93}, "structure": {"cell": {"a": 3.88, "b": 11.144, "c": 4.412}, "sites": [["Ce", "4c", 0, 0.1368, 0.25], ["Pt", "4c", 0, 0.4075, 0.25]], "relaxed_in": "r²SCAN+D4", "starting_structure": "a measured one from the Crystallography Open Database", "before_relaxation": {"space_group": "Cmcm", "cell": {"a": 3.884, "b": 10.845, "c": 4.516}, "sites": [["Ce", "4c", 0, 0.1362, 0.25], ["Pt", "4c", 0, 0.414, 0.25]]}}, "measured": ["Measured at an unlisted temperature: a = 3.884 Å, b = 10.845 Å and c = 4.516 Å (Blanco et al., Journal of Magnetism and Magnetic Materials 108, 51, 1992; COD 1539783). The relaxed volume is 0.3% larger. In the measured cell, the relaxed fractional coordinates put every atom within 0.07 Å of its measured place."], "notes_on_the_results": {"notes": ["Relaxed CePt: space group Cmcm, 4 atoms in the primitive cell, 23.84 Å³ per atom, 11.67 g/cm³", "Neighbours: Ce has 7 Pt (4 at 2.98, 1 at 3.02 and 2 at 3.21 Å) and 8 Ce (2 at 3.76, 4 at 3.87 and 2 at 3.88 Å). Pt has 7 Ce (4 at 2.98, 1 at 3.02 and 2 at 3.21 Å) and 2 Pt at 3.02 Å.", "Formation energy: −1.178 eV per atom, from fcc Ce (space group Fm-3m) and fcc Pt (space group Fm-3m).", "Magnetism: undecided, since the lowest states are too close to rank with confidence. One has opposed spins and no net moment, and the results here are for another, which is ferromagnetic, with a net moment of 1.06 μB per formula unit (μ₀M = 0.259 T). The moments within atomic spheres, whose radii are about 0.4 of each atom's shortest bond and so grow with it, are Ce 0.93 μB.", "This is the lowest state found from ten collinear starts. On the structure relaxed from parallel spins, rougher runs with fewer k-points give the states these energies in meV per Ce, by the share of Ce–Ce pairs that are opposed: parallel, 0; none at 3.76 Å, 2/3 at 3.88 Å and none at 5.41 Å, +3.0; half at 3.76 Å, 1/3 at 3.88 Å and half at 5.41 Å, +5.1; none at 3.76 Å, 2/3 at 3.88 Å and all at 5.41 Å, +5.5; all at 3.76 Å, none at 3.88 Å and all at 5.41 Å, +6.3. With each relaxed and with the full k-points, the best other state lies 2.6 meV per Ce higher. The list leaves out further states, from +6.6 up.", "Band gap (r²SCAN+D4): none, so it is a metal. The density of states at the Fermi level, averaged over about 0.1 eV, is 1.90 per eV per atom. Its spin polarisation is 55%, in favour of the majority spin."]}, "run_times": {"this_calculation": ["r²SCAN+D4 single point, 9 runs: from 13 s (4 atoms, 320 k-points, light settings) to 4.8 min (8 atoms, 160 k-points, spin-polarised, light settings) on 4 vCPUs, summing to 14 min.", "r²SCAN+D4 single point, 4 runs (8 atoms, spin-polarised): from 29 s to 2.5 min (both of those: 192 k-points, light settings) on 16 vCPUs, summing to 4.6 min.", "r²SCAN+D4 relaxation, 3 runs (spin-polarised): from 2.4 min (4 atoms, 400 k-points, 7 steps) to 7.6 min (4 atoms, 2,160 k-points, 8 steps) on 16 vCPUs (Intel Xeon), summing to 14 min.", "r²SCAN+D4 single point with band energies (4 atoms, 2,160 k-points, bands at 358 k-points, spin-polarised): 78 s on 16 vCPUs (AMD EPYC).", "Together these used 6.4 vCPU-hours."]}}